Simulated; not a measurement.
{"formula": "ScZrIrPd", "space_group": "F-43m", "property": "orbital make-up of the electronic states", "method": {"name": "r²SCAN, with Löwdin's projections of the states", "program": "our DFT code", "known_error": "In our tests on 61 crystals, our DFT code and VASP agreed within 0.05 eV on a centre and 1 point on a share nine times in ten, but another choice of orbitals often changes a share by 10 to 60% of itself, and typically moves a centre by 0.1 eV, or by 0.3 for an early metal's d and 0.7 for a metal's p."}, "notes": ["Our DFT code projects the states on free atoms' orbitals, made orthogonal by Löwdin's method, and our own script averages over energy, so counts and shares are approximate.", "A shell's centre is the mean energy of the middle 80% of its filled states, over all its element's atoms, and its marks are the means around their 10% and 90% points. Its count includes its share of the bonds, so a formally empty shell has one too.", "Energies are from the Fermi level, and states are counted down to −12 eV, or −17 for Sc 3d and Zr 4d. A shell may have gaps between its marks, so its centre is a mean and needn't be a level. Weight in a distant band can pull a mark far out, and the centre too.", "Densities of states are of both spins, and are converged to about 5%, except beside narrow peaks and in dips. Those at the Fermi level are averaged over about 0.1 eV, so beside a steep edge they take in its tail.", "The rest of the states lies in shells that aren't named, such as most elements' outer s, or in no orbital, as between the atoms. Most metals' empty p shells aren't projected on, so their neighbours' counts and shares take in part of that weight.", "The d shell of Sc is wide enough to take in part of the neighbours' states, so its weight in the filled states and at the Fermi level can be too high.", "These states are calculated without spin–orbit coupling, which would split Ir 5d."], "values": {"filled_shells": {"Sc 3d": {"electrons_per_atom": 1.8, "centre_eV": -2.89, "lower_mark_eV": -4.9, "upper_mark_eV": -0.4}, "Zr 4d": {"electrons_per_atom": 3.0, "centre_eV": -3.05, "lower_mark_eV": -5.0, "upper_mark_eV": -0.4}, "Ir 5d": {"electrons_per_atom": 8.0, "centre_eV": -3.29, "lower_mark_eV": -4.7, "upper_mark_eV": -2.0}, "Pd 4d": {"electrons_per_atom": 9.3, "centre_eV": -3.88, "lower_mark_eV": -4.9, "upper_mark_eV": -2.2}}, "states_at_the_fermi_level_per_eV_per_atom": 0.6, "mean_states_per_eV_per_atom_in_ranges_from_the_fermi_level": {"−1.5 to 0 eV": 0.44, "−0.3 to 0 eV": 0.59, "0 to 0.3 eV": 0.75, "0 to 1.5 eV": 1.02}, "shares_at_the_fermi_level_percent": {"Zr 4d": 35, "Sc 3d": 22, "Pd 4d": 12, "Ir 5d": 11, "the rest": 20}, "states_at_the_fermi_level_per_eV_per_atom_of_its_element": {"Sc 3d": 0.53, "Zr 4d": 0.84, "Ir 5d": 0.27, "Pd 4d": 0.29}}, "structure": {"cell": {"a": 6.568}, "sites": [["Sc", "4a", 0, 0, 0], ["Zr", "4b", 0.5, 0.5, 0.5], ["Ir", "4c", 0.25, 0.25, 0.25], ["Pd", "4d", 0.75, 0.75, 0.75]], "relaxed_in": "r²SCAN", "starting_structure": "a calculated one from the Alexandria database"}, "ground_state": {"method": "r²SCAN", "program": "our DFT code", "energy_above_hull_meV_per_atom": 34, "magnetic_order": "none"}, "notes_on_the_results": {"notes": ["Within 1.5 eV of the Fermi level the density of states, per eV and atom and averaged over about 0.1 eV, is highest (1.49) at the upper end of that range. Within 1.5 eV of the Fermi level it is lowest (0.23) at −1.00 eV."]}, "run_times": {"this_property": ["Our DFT code, r²SCAN single point with density of states (4 atoms, 9×9×9 k-mesh, 17×17×17 k-mesh for the density of states): 20 s on 4 vCPUs (AMD EPYC)."]}}